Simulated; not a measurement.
{"formula": "BiCoSe2", "space_group": "R-3m", "property": "Bader charges", "method": {"name": "r²SCAN, with Bader's analysis of the density", "program": "our DFT code", "known_error": "In our tests on over 100 crystals, our DFT code's and VASP's mean charges of an element differed by 0.01 e in the median, and by about 0.3 e at most, in perchlorates, where our DFT code's match a calculation with all the electrons."}, "notes": ["A Bader charge is not an oxidation state: in a salt it's usually smaller, and in an alloy it also counts how the atoms share the space.", "Our own script averages the atoms' charges, and gives any maximum of the density on a bond between two like atoms of a non-metal or metalloid to those atoms.", "Electrons between the atoms, as in an electride, count as an atom's unless the density has a maximum there.", "The values leave out spin–orbit coupling.", "The remaining notes are on the crystal's structure and ground state.", "r²SCAN puts the magnetic metals Cr, Fe and Co too low in energy beside many of their compounds, so this crystal's energy above the hull may be too high."], "structure": {"cell": {"a": 3.537, "c": 24.978}, "sites": [["Bi", "3a", 0, 0, 0], ["Co", "3b", 0, 0, 0.5], ["Se", "6c", 0, 0, 0.1181]], "relaxed_in": "r²SCAN", "starting_structure": "a calculated one from the Alexandria database"}, "values": {"mean_charges_e": {"Bi": 0.36, "Co": 0.6, "Se": -0.48}, "mean_basin_volumes_Å3": {"Bi": 32.5, "Co": 10.2, "Se": 23.8}}, "ground_state": {"method": "r²SCAN", "program": "our DFT code", "energy_above_hull_meV_per_atom": 69, "magnetic_order": "none"}, "notes_on_the_results": {"notes": ["The remaining notes are on the crystal's structure and ground state.", "Spin–orbit coupling takes the ground state's density of states at the Fermi level from 0.16 to 0.26 per eV per atom."]}, "run_times": {"this_property": ["Our DFT code, r²SCAN single point with Bader charges (4 atoms, 2,700 k-points): 35 s on 4 vCPUs (AMD EPYC)."]}}